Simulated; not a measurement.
{"formula": "PaOI", "space_group": "R-3m", "property": "effective masses", "method": {"name": "r²SCAN+rVV10 without spin–orbit coupling or phonons, as the bare bands' conductivity masses, averaged over each edge's carriers at 300 K", "program": "The DFT code and BoltzTraP2 26.3.1"}, "notes": ["A carrier's mass is the harmonic mean over directions.", "The distance to the next band is the least at one k-point, among the states within 0.1 eV of the edge.", "The masses are averaged over magnetic domains.", "The moments are held in their order, which a real crystal may have lost at 300 K. Another order, even of nearly the same energy, can halve or double a heavy mass.", "Values are capped at 50 mₑ. A heavier mass is only rough, and the interpolation's noise can make it far too light.", "The magnetic cell is 4 times as large as the crystal's primitive cell. That folds the bands, so the next band can be the same one, brought from another wavevector.", "In reality an actinide's 5f bands are much changed by spin–orbit coupling and by correlation, which are left out, so the figures for any edge that is made of them are only a rough guide.", "The remaining notes are on the crystal's structure and ground state.", "Few compounds of Pa have been made, so a missing competing phase is likelier than usual.", "A partly filled 5f shell has several states in r²SCAN, and a calculation can end in one that is up to 0.1 eV per atom above the lowest, with another gap and another ranking of the magnetic orders.", "r²SCAN puts the filled 5f levels of protactinium too high and the empty ones too low, so the real gap may be much wider than r²SCAN's, as it was by 1.5 to 2 eV in our tests of three dioxides.", "r²SCAN+rVV10 can choose the wrong magnetic order, or give one to a crystal that really has none."], "caution": "Some of these results are doubtful; see the notes after them.", "values": {"electron_mass_mₑ": 4.5, "electron_masses_by_direction_mₑ": {"in the ab plane": 3.2, "along c": 17}, "electron_density_of_states_mass_mₑ": 6.8, "effective_density_of_conduction_states_at_300_K_per_cm3": 4.4e+20, "distance_to_the_next_conduction_band_of_its_spin_eV": 0.0, "hole_mass_mₑ": 16, "hole_masses_by_direction_mₑ": {"in the ab plane": 11, "along c": "over 50"}, "hole_density_of_states_mass_mₑ": 15, "effective_density_of_valence_states_at_300_K_per_cm3": 1.5e+21, "distance_to_the_next_valence_band_of_its_spin_eV": 0.0}, "structure": {"cell": {"a": 3.97, "c": 32.462}, "sites": [["Pa", "6c", 0, 0, 0.2082], ["O", "6c", 0, 0, 0.1348], ["I", "6c", 0, 0, 0.3871]], "relaxed_in": "r²SCAN+rVV10", "starting_structure": "a calculated one from the Alexandria database"}, "ground_state": {"method": "r²SCAN+rVV10", "program": "dft", "energy_above_hull_meV_per_atom": 16, "magnetic_order": "antiferromagnetic"}, "notes_on_the_results": {"notes": ["Holes: 11.3 mₑ in the ab plane and 170 along c, with a harmonic mean of 16.4. Their density-of-states mass, with all bands and valleys, is 15.3 mₑ. At the edge's own wavevector, the next band of its spin lies 0.13 eV lower. Among the states within 0.1 eV of the edge, that vertical distance falls to zero.", "The gap of these bands, 0.29 eV, is well under HSE06's, 0.74, so their edges may be other states than the real ones, or have other shapes.", "The remaining notes are on the crystal's structure and ground state.", "The ground state's moments on protactinium are the spins alone, without the orbital moments that spin–orbit coupling brings. The real moments on protactinium, and their order, may be quite different, or they may vanish.", "In its magnetic order, a distortion strains the crystal by up to 0.3% and shifts atoms by up to 0.07 Å, which is averaged out in the structure that is given.", "The ground state's band edges weren't searched for again with spin–orbit coupling, so its gap with that may be too wide."], "on_the_method": {"known_error": "We have no test on magnets or on bands as narrow as its electrons' and holes', whose masses depend strongly on the functional, and whose real carriers often hop as small polarons."}}, "run_times": {"this_property": ["r²SCAN+rVV10 single point with band energies, 6 runs (24 atoms, 400 k-points, spin-polarised): from 1.7 min (bands at 2 k-points) to 5.6 min (bands at 220 k-points) on 16 vCPUs, summing to 23 min.", "BoltzTraP2, band interpolation and Boltzmann transport (24 atoms, 24 bands, 392 irreducible k-points): 9 s on 4 vCPUs (AMD EPYC).", "Together these used 6.2 vCPU-hours."]}}